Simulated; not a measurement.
{"formula": "HfTiO4", "space_group": "P-1", "property": "core-level binding energy in X-ray photoemission", "of": {"line": "Hf 4f7/2"}, "method": {"name": "HSE06 without the valence electrons' spin–orbit coupling, with a core electron taken out of one atom in a supercell of 72 atoms, and the valence electrons relaxed (ΔSCF)", "program": "dft", "known_error": "In our tests without moments, this calculation in HSE06 put 15 measured lines of elements past Ti too low by 0.4 to 2.8 eV, so only differences between one element's crystals should be set against measurements."}, "notes": ["The hole leaves the supercell charged. The DFT code adds 0.42 eV for its periodic images, with the electrons' permittivity of 5.0 to 5.6 that it gives in r²SCAN.", "Counted from the valence band's top, an energy tells as much of that top as of the atom's charge, and a spectrum that is counted from the Fermi level would lie higher.", "The energies are the calculation's own, with no measured line to set their scale. In the supercell, the DFT code's search for a lower state of the electrons was off. Satellites, vibrations and surfaces are left out.", "The remaining notes are on the crystal's structure and ground state.", "In a wide-gap oxide of Ti, V, Nb, Ta, Mo or W, the gap in r²SCAN is typically 0 to 15% below the measured edge of absorption, by our tests."], "structure": {"cell": {"a": 4.88, "b": 5.021, "c": 5.354, "alpha": 94.65, "beta": 92.22, "gamma": 94.22}, "sites": [["Hf", "2i", 0.0248, 0.2801, 0.2184], ["Ti", "2i", 0.473, 0.2427, 0.6911], ["O", "2i", 0.218, 0.0831, 0.8826], ["O", "2i", 0.2474, 0.5915, 0.0779], ["O", "2i", 0.2557, 0.524, 0.5628], ["O", "2i", 0.291, 0.0434, 0.3849]], "relaxed_in": "r²SCAN", "starting_structure": "an ordered model of a disordered alloy, made by putting other elements into a structure from the Materials Project or the Crystallography Open Database and relaxing it with the learned potential PET-OMat"}, "values": {"binding_energy_from_the_valence_band_top_eV": 13.48, "counted_from": "the valence band's top"}, "ground_state": {"method": "r²SCAN", "program": "dft", "energy_above_hull_meV_per_atom": 16, "magnetic_order": "none"}, "notes_on_the_results": {"notes": ["The same calculation in plain r²SCAN gives 14.74 eV. Part of that difference is the core's own, and alike in all of the element's crystals."]}, "run_times": {"this_property": ["HSE06 single point (12 atoms, 48 k-points): 16 s on 16 vCPUs (AMD EPYC).", "r²SCAN DFPT permittivity and Born charges with their ground state (12 atoms, 80 k-points, further k-points of its own for the field's response): 7 s on 16 vCPUs (AMD EPYC).", "pydefect, image-charge correction: 2 s on 4 vCPUs (AMD EPYC).", "HSE06 ΔSCF core-level binding energy from a ground state and a spin-polarised core-hole run (72 atoms, 8 k-points): 54 min on 32 vCPUs (AMD EPYC).", "r²SCAN single point (12 atoms, 48 k-points): 7 s on 4 vCPUs (AMD EPYC).", "r²SCAN ΔSCF core-level binding energy from a ground state and a spin-polarised core-hole run (72 atoms, 8 k-points): 2.0 min on 16 vCPUs (AMD EPYC).", "Together these used 29 vCPU-hours."]}}